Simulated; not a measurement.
{"formula": "CaPd4Ag2", "space_group": "I4/mmm", "property": "optical response and colour of a metal", "method": {"name": "r²SCAN", "program": "dft", "known_error": "In our tests on 21 metals, its reflectance near 633 nm missed the measured one by 4 percentage points in the median, but by 19 to 28 in copper, TiN and AuAl₂, and in an earlier test by 38 in VN."}, "notes": ["The spectrum is that of independent particles, without local fields or spin–orbit coupling. The free electrons' damping isn't calculated, but taken as 0.1 eV. The transitions between bands are smeared by 0.1 eV, and their lifetimes, which would smooth peaks and dips, are left out.", "A reflectance is a flat surface's at normal incidence, and the colour is that of its mirror reflection in daylight. They and ε are means over polarisations. The film is free-standing and has that mean ε, and the sunlight is AM1.5G. The sphere is far smaller than the wavelength, and a value for a range is a mean over photon energy. The dip is the lowest clear local minimum from 390 to 750 nm, and its place is only rough.", "r²SCAN puts the filled d bands of Ag too high, so any transitions from them begin too low, in a true metal by some tenths of an eV.", "The lowest plasmon is taken as the first energy at which ε₁ rises through zero with an ε₂ under 2, or under 5 if that zero is sharp. The strongest peak of energy loss can lie far higher."], "values": {"unscreened_plasma_energy_of_free_electrons_eV": 4.18, "least_unscreened_plasma_energy_over_polarisations_eV": 3.87, "polarisation_of_plasmon_and_onset": "along c", "lowest_plasmon_eV": 7.41, "interband_onset_eV": null, "reflectance_percent": {"450 nm": 44, "550 nm": 48, "633 nm": 50, "650 nm": 50}, "permittivity_at_633_nm": {"ε1": -0.86, "ε2": 14}, "dip_in_reflectance": {"wavelength_nm": 460, "reflectance_percent": 44}, "interband_ε2": {"0.5 eV": 52, "0.75 eV": 45, "1 eV": 31, "1.25 eV": 20, "1.5 eV": 15, "2 eV": 14, "3 eV": 12, "5 eV": 4.8}, "plasmonic_quality_−ε1/ε2_at_633_nm": 0.06, "colour_CIELAB": {"L*": 75, "a*": 1, "b*": 4, "C*": 4}, "sunlight_absorbed_by_an_opaque_piece_percent": 43, "daylight_through_a_10_nm_film_percent": 33, "width_of_hyperbolic_range_eV": 0.0, "absorption_of_a_small_sphere_in_water_um2_per_um3": {"400 to 700 nm": 20, "700 to 1350 nm": 7.5}, "mean_interband_ε2_from_800_to_2500_nm": 32}, "structure": {"cell": {"a": 6.815, "c": 5.336}, "sites": [["Ca", "2a", 0, 0, 0], ["Pd", "8h", 0.3008, 0.3008, 0], ["Ag", "4d", 0, 0.5, 0.25]], "relaxed_in": "r²SCAN", "starting_structure": "a calculated one from the Alexandria database"}, "ground_state": {"method": "r²SCAN", "program": "dft", "energy_above_hull_meV_per_atom": 70, "magnetic_order": "none"}, "notes_on_the_results": {"notes": ["The free electrons' plasma energy is 4.18 eV (3.9 across c and 4.8 along c). The plasmon is given for light polarised along c, where the crystal conducts best. That polarisation's ε₁ first rises through zero at 1.60 eV, but with an ε₂ of 13 that is too damped to count as a plasmon. The lowest zero that is sharp, or has little loss, is the plasmon at 7.41 eV. By axis, the lowest plasmons are: 7.30 eV (a zero at 2.62 eV is too damped) across c and 7.41 eV (a zero at 1.60 eV is too damped) along c.", "For light polarised along c, the ε₂ of the transitions between bands is already over 1 at 0.3 eV, the lowest energy that is looked at, so no onset is given. A clear window, in which it stays under 1 just above the plasmon, is looked for only where the plasmon lies under 5 eV.", "At 633 nm, by axis, ε is −3.1 + 14i across c and 3.6 + 14i along c. Depending on the polarisation, it reflects 53% across c and 44% along c, a contrast of 9 points.", "The absorption of a small sphere of it in water has no strong, clear peak between 0.5 and 5 eV, but rises to 108 μm² per μm³ by 5 eV. The sphere's plasmon needs ε₁ near −3.5 and a small ε₂.", "From 1.60 eV to 2.62 eV, ε₁ is negative for one polarisation and positive for another, and that is the widest of several such stretches. But to count as hyperbolic it has to be larger in size than ε₂ in both, and no such range is 0.05 eV wide. Within that stretch it comes nearest at 2.00 eV, where ε is −3.2 + 14i across c and 3.4 + 15i along c."]}, "run_times": {"this_property": ["r²SCAN single point with independent-particle optics (7 atoms, 8×8×8 k-mesh, 124 bands, k·p interpolation between the k-points): 67 s on 4 vCPUs (AMD EPYC)."]}}